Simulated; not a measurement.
{"formula": "Ag3VSe3S", "space_group": "R3m", "property": "surface energy and band edges", "of": {"face": "(0 2 -2 1)", "terminations": ["3 Ag, with Se at 0.67 Å beneath it as cut", "V, with S at 0.70 Å beneath it as cut"]}, "method": {"name": "r²SCAN+rVV10 on a slab, with HSE06 for the band edges that are marked so", "program": "dft", "known_error": "In our tests on ten faces, ionisation energies were on average 0.4 eV off in HSE06 and 0.8 in r²SCAN, and up to 1.1 and 1.7 too low (MgO), and seven faces' affinities 0.3 and 0.4 eV off on average, and up to 0.9 and 1.2; the surface energy is untested."}, "notes": ["The band edges given are the crystal's own.", "The surface stress is rough: in our test on one face of a metal, it went from 0.8 to 1.9 N/m with the mesh and the thickness.", "The cut breaks 3.1 Ag–Se (2.56 Å), 1.6 Ag–S (2.46 Å) and 1.6 V–Se (2.40 Å) bonds per nm², besides 4.7 Ag–V (3.02 Å) contacts, for the two new faces together.", "The slab's two sides differ, so its energy and stress are their means, and any pair of numbers is in the order of the terminations.", "The slab is bare and stoichiometric. A learned potential (PET-OMat) chose its cut and starting positions, from which r²SCAN+rVV10 relaxed it, with its middle held. A reconstruction may have been missed.", "The remaining notes are on the crystal's structure and ground state.", "r²SCAN+rVV10 puts Cu's and Ag's filled d levels too high, so such a compound's gap is typically 0.6 to 1.1 eV too narrow, and can close."], "caution": "Some of these results are doubtful; see the notes after them.", "structure": {"cell": {"a": 8.378, "c": 10.852}, "sites": [["Ag", "9b", 0.1674, 0.8326, 0], ["V", "3a", 0, 0, 0.1655], ["Se", "9b", 0.1562, 0.8438, 0.2374], ["S", "3a", 0, 0, 0.9614]], "relaxed_in": "r²SCAN+rVV10", "starting_structure": "a calculated one from the Open Quantum Materials Database", "slab": {"atoms": 40, "thickness_A": 17.2, "surface_cell": {"a": 8.38, "b": 8.7, "gamma": 118.8}}}, "values": {"mean_surface_energy_J_per_m2": 0.5, "ionisation_energy_eV": [5.89, 4.91], "electron_affinity_eV": [5.13, 4.15], "ionisation_energy_hse06_eV": [6.44, 4.9], "electron_affinity_hse06_eV": [4.89, 3.35], "work_function_eV": [5.9, 4.91], "mean_tensile_surface_stress_averaged_over_directions_N_per_m": 0.2, "outer_atoms_move_out_from_slab_middle_A": [{"Ag": -0.67}, {"V": -0.21}]}, "ground_state": {"method": "r²SCAN+rVV10", "program": "dft", "energy_above_hull_meV_per_atom": 92, "magnetic_order": "none"}, "notes_on_the_results": {"notes": ["Relaxing moves Se atoms by up to 1.2 Å, so the values are of a face that has rearranged, and may no longer end as it was cut.", "The slab has next to no gap, because its faces have states of their own or charge passes between them. Moments or a larger reconstruction could open a gap and lower the energy.", "HSE06 was run on a mesh that is coarse for a slab with no gap, so its band edges are less sure."]}, "run_times": {"this_property": ["The learned potential PET-OMat, first guess at the structure, which DFT may not use (8 atoms): 7 s on 4 vCPUs (Intel Xeon).", "The learned potential PET-OMat, screening and relaxations of candidate slabs, 3 runs (at most 128 atoms): from 48 s (1 face) to 3.0 min (12 faces) on 16 vCPUs, summing to 4.7 min.", "r²SCAN+rVV10 single point, 19 runs: from 18 s (24 atoms, 9 k-points, cell with vacuum) to 3.3 min (40 atoms, 49 k-points, cell with vacuum) on 16 vCPUs, summing to 26 min.", "r²SCAN+rVV10 single point, 4 runs: from 37 s (8 atoms, 150 k-points) to 73 s (8 atoms, 160 k-points) on 4 vCPUs (Intel Xeon), summing to 3.5 min.", "r²SCAN+rVV10 relaxation in a fixed cell, 8 runs (cell with vacuum): from 28 s (40 atoms, 25 k-points, 5 steps) to 3.5 min (40 atoms, 25 k-points, 9 steps) on 16 vCPUs, summing to 12 min.", "r²SCAN+rVV10 single point with band energies, 3 runs (cell with vacuum): from 36 s (40 atoms, 49 k-points, bands at 7 k-points) to 4.4 min (64 atoms, 16 k-points, bands at 16 k-points) on 16 vCPUs, summing to 6.0 min.", "r²SCAN+rVV10 single point with band energies, 2 runs (8 atoms, bands at 1 k-point): 15 s (80 k-points) and 23 s (108 k-points) on 4 vCPUs (Intel Xeon).", "HSE06 single point with band energies (8 atoms, 80 k-points, bands at 3 k-points): 46 s on 16 vCPUs (AMD EPYC).", "HSE06 single point, 3 runs (cell with vacuum): from 2.6 min to 3.8 min (both of those: 24 atoms, 9 k-points) on 16 vCPUs (Intel Xeon), summing to 9.8 min.", "Together these used 16 vCPU-hours.", "These runs were for 4 cuts of its faces together."]}}